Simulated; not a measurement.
{"step": "OSiO* → SiO* + O*", "face": "C54-TiSi₂(111)", "about": "Part of a survey of atoms and small clusters of C, B, Si and P, some with N or O, which a precursor or co-reactant might leave in the thermal atomic layer deposition of TiSi2 on itself. The slab was cut from the crystal at rev-vdW-DF2's lattice (a = 4.805, b = 8.267, c = 8.541 Å), and is 6.9 Å thick, with its lowest 42% of atoms held and Si outermost. In rev-vdW-DF2 it had the lowest surface energy of 26 endings of 9 low-index faces that aren't polar, each in its smallest cell, at chemical potentials midway between those of the film's equilibria with its two neighbouring solids. In rev-vdW-DF2's tests of this slab with Cl, CO and an adatom, a finer k-mesh than the energies' moved an energy of adsorption by up to 0.01 eV (1.1%), a wider cell (where the site was the same) by 0.006 eV (0.5%), and more held layers by 0.04 eV (3.5%), where the percentages are of those energies' mean size. The film is taken to be this form of the crystal, though it may grow in another, or be amorphous.", "method": "Plane-wave PAW DFT in our DFT code. rev-vdW-DF2 made the structures and vibrations, from starts that learned potentials proposed, and r²SCAN+rVV10, optB88-vdW and RPBE are single points on those structures. optB88-vdW is close kin to rev-vdW-DF2, so their agreement shows little, and RPBE has no dispersion, so it binds large fragments too weakly. A star marks what is adsorbed. Each fragment is alone in its cell on a clean face, where a film that grows is crowded and rough. Energies are electronic, with no zero-point energy unless they say so. The slab is Ti24Si48, with its lowest 30 atoms held, in a cell of 1.36 nm² by 22.5 Å, with a dipole correction. Its k-mesh is 2×2 shifted for structures and 3×3 for energies, which are extrapolated from a Gaussian smearing of 0.2 eV. Each energy had a search for lower electronic states. rev-vdW-DF2's also tested for a magnet, and the other methods have spin only where it found one. Wavenumbers are with the slab held still, so by the reduced mass the stretch of a bond to one of its atoms is too low, by up to about half where that atom is much the lighter. Reactants and products are each at their lowest found, and apart, from runs that aren't among those timed here. Atoms count as bonded within 1.22 times the sum of their covalent radii plus 0.1 Å, and hollows of different stacking aren't told apart.", "search": "The learned potential PET-MAD began 18 scans and 40 guesses with the bonds half made, and refined the lowest, which it also tried at 24 other places. Another learned potential climbed from 32 copies of the lowest tops. DFT tried 2 of the lowest paths, and a lower one may exist. Moves between sites and conformers are taken to be faster than the step. One calculator jumped between all these structures, which is the likely cause of any warning on its trajectory's energy.", "known_errors": ["Against 15 barriers of small molecules on Ru, Rh, Ir and NiAl, derived from measurements (three are those of functionals that match molecular beams, one of them RPBE), the mean absolute error was 0.41 eV (46% of the mean size) in rev-vdW-DF2, 0.50 (55%) in r²SCAN+rVV10, 0.35 (39%) in optB88-vdW and 0.16 (18%) in RPBE. On average rev-vdW-DF2 put the 7 from the gas 0.56 eV (77%) too low, the 5 splittings on the surface 0.29 eV (31%) too low and the 3 recombinations 0.28 eV (22%) too high. In rev-vdW-DF2, 29 differences between them of over 0.2 eV (0.87 on average) were 58% off, and 86% had the right sign. So rev-vdW-DF2 missed our pass mark (0.2 eV and 25%, with differences under 50% off and 85% right in sign). RPBE met it. Trends between faces are barely tested. No measured case had a halogen, a precursor or a large ligand, or was on Mo or a silicide.", "No measured case had B, Si, P, a bare cluster or a C–C scission, and the error in an energy of formation grows with each atom.", "A random 162 steps were searched again on PET-MAD alone, about three times as hard and from another seed. In rev-vdW-DF2 its top was over 0.1 eV lower (about 14% of a typical barrier) in 24, and that much higher in 11. Only 10 of the lower ones were converged saddles that lead to the products, and those were at most 0.5 eV lower.", "As a test of the program alone, VASP made r²SCAN+rVV10 single points on the same structures for 1099 steps of smaller fragments without spin. Its barriers differed from our DFT code's by a mean 0.004 eV (0.6% of their mean size), and by at most 0.03."], "outcome": "The top is a saddle that was converged on DFT's forces, with a negative curvature along its mode. DFT relaxations from its two sides gave the structures before and after it. Those could stop at 0.05 eV/Å, so either may be a shelf and no true minimum.", "top_above_the_reactants_eV": {"rev-vdW-DF2": 0.51, "r²SCAN+rVV10": 0.61, "optB88-vdW": 0.46, "RPBE": 0.63, "range": "0.17 eV, 31% of their mean size (0.15 eV without RPBE)"}, "reaction_energy_eV": {"rev-vdW-DF2": 0.13, "r²SCAN+rVV10": 0.13, "optB88-vdW": 0.17, "RPBE": 0.19, "range": "0.06 eV, 39% of their mean size (0.04 eV without RPBE)", "signs": "agree"}, "rates": {"about": "By transition-state theory, at kT/h over the highest in free energy of the top and the two sides, with no tunnelling, diffusion or count of equivalent paths. Where two fragments meet, a constant is per site, and is to be multiplied by both coverages. The adsorbate's atoms vibrate harmonically on a rigid slab, with imaginary modes and those under 50 cm⁻¹ raised to that, which understates the entropy of what is loosely bound.", "°C": [200, 300, 400], "forward": {"rev-vdW-DF2_zero_point_change_to_the_top_eV": -0.01, "rev-vdW-DF2_prefactor_over_the_top_at_300_°C_per_s": "6.0e+12", "log10_rate_constant_per_s": {"rev-vdW-DF2": [7.4, 8.4, 9.1], "r²SCAN+rVV10": [6.4, 7.5, 8.3], "optB88-vdW": [8.0, 8.8, 9.4], "RPBE": [6.2, 7.4, 8.2], "range": [1.8, 1.4, 1.2], "range_without_RPBE": [1.6, 1.3, 1.1]}}, "backward": {"rev-vdW-DF2_zero_point_change_to_the_top_eV": 0.0, "rev-vdW-DF2_prefactor_over_the_top_at_300_°C_per_s": "5.7e+12", "log10_rate_constant_per_s": {"rev-vdW-DF2": [8.7, 9.4, 9.9], "r²SCAN+rVV10": [7.7, 8.6, 9.2], "optB88-vdW": [9.7, 10.2, 10.6], "RPBE": [8.1, 9.0, 9.5], "range": [2.0, 1.6, 1.4], "range_without_RPBE": [2.0, 1.6, 1.4]}}}, "in_rev-vdW-DF2": {"apart": {"OSiO*": "O to 1 Si and 1 Ti; Si to 2 Si and 1 Ti; O to 1 Si", "O*": "O to 1 Si and 1 Ti", "SiO*": "O to 1 Si and 1 Ti; Si to 2 Si and 1 Ti"}, "along_the_path": {"before": {"eV_against_the_top_on_the_structures_mesh": -0.39, "parting_Si2–O3_Å": 1.83, "bonded": "O to 1 Si; Si to 2 Si and 1 Ti; O to 1 Si and 1 Ti"}, "top": {"eV_against_the_top_on_the_structures_mesh": 0.0, "parting_Si2–O3_Å": 2.67, "bonded": "O to 1 Si; Si to 2 Si; O to 1 Si and 1 Ti"}, "after": {"eV_against_the_top_on_the_structures_mesh": -0.76, "parting_Si2–O3_Å": 3.56, "bonded": "O to 1 Si; Si to 4 Si and 2 Ti; O to 1 Si and 1 Ti"}}, "at_the_top": {"bonds_to_the_slab_Å": {"O1–Si(s)": [1.7], "Si2–Si(s)": [2.54, 2.81], "O3–Si(s)": [1.69], "O3–Ti(s)": [1.89]}, "own_bonds_Å": {"O1–Si2": 1.67}, "bader_charge_e": -1.94, "bader_charges_e": {"O1": -1.62, "Si2": 1.08, "O3": -1.4}, "work_function_eV": {"clean": 4.68, "with_it": 4.75}, "d_band_centre_of_the_bonded_atoms_when_clean_eV": 1.13, "largest_move_of_a_slab_atom_Å": 0.88, "wavenumbers_cm-1": "119i 115 155 225 282 472 541 635 749", "structure_Å": "O1 0.00 0.00 1.69; Si2 1.32 1.01 1.81; O3 -0.80 2.15 0.67; Si(s) -1.10 0.50 0.49; Si(s) 2.18 1.25 -0.57; Ti(s) 0.15 2.76 -0.84"}}, "notes_on_the_results": {"doubts": ["The top moves an atom of the slab by 0.88 Å, so it doesn't simply lie on the face as that was cut.", "The minimum just after the top lies 0.38 eV below the products apart, so the way back from there is that much higher."]}, "run_times": ["a search for a fragment's poses with the learned potential PET-MAD (75 atoms): 294 s on 16 vCPUs (AMD EPYC).", "a search for a step's saddles with the learned potential PET-MAD (75 atoms): 798 s on 16 vCPUs (Intel Xeon).", "rev-vdW-DF2 search for a saddle and its ends in our DFT code, with the learned potential PET-MAD choosing the steps (75 atoms): 669 s on 16 vCPUs (Intel Xeon).", "rev-vdW-DF2 relaxation of a slab in our DFT code (72 atoms): 25 s on 16 vCPUs (AMD EPYC).", "rev-vdW-DF2 single point on a slab in our DFT code, with a search for lower electronic states, 3 runs (72 to 75 atoms): 15 to 369 s each on 16 vCPUs (AMD EPYC, Intel Xeon).", "r²SCAN+rVV10 single point on a slab in our DFT code, with a search for lower electronic states, 2 runs (72 to 75 atoms): 68 to 110 s each on 16 vCPUs (AMD EPYC).", "optB88-vdW single point on a slab in our DFT code, with a search for lower electronic states, 2 runs (72 to 75 atoms): 23 to 99 s each on 16 vCPUs (AMD EPYC, Intel Xeon).", "RPBE single point on a slab in our DFT code, with a search for lower electronic states, 2 runs (72 to 75 atoms): 27 to 31 s each on 16 vCPUs (AMD EPYC).", "searches for saddles and their ends with a learned potential, and not DFT (75 atoms): 16 s on one shared H100.", "rev-vdW-DF2 force constants of an adsorbate by finite differences in our DFT code (75 atoms): 244 s on 16 vCPUs (Intel Xeon)."]}